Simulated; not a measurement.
{"formula": "LiNpMo2O8", "space_group": "C2", "property": "effective masses", "method": {"name": "r²SCAN without spin–orbit coupling or phonons, as the bare bands' conductivity masses, averaged over each edge's carriers at 300 K", "program": "The DFT code and BoltzTraP2 26.3.1"}, "notes": ["A carrier's mass is the harmonic mean over directions.", "The distance to the next band is the least at one k-point, among the states within 0.1 eV of the edge.", "The moments are held in their order, which a real crystal may have lost at 300 K. Another order, even of nearly the same energy, can halve or double a heavy mass.", "Values are capped at 50 mₑ. A heavier mass is only rough, and the interpolation's noise can make it far too light.", "In reality an actinide's 5f bands are much changed by spin–orbit coupling and by correlation, which are left out, so the figures for any edge that is made of them are only a rough guide.", "The remaining notes are on the crystal's structure and ground state.", "A partly filled 5f shell has several states in r²SCAN, and a calculation can end in one that is up to 0.1 eV per atom above the lowest, with another gap and another ranking of the magnetic orders. An order of the 5f electrons can distort a crystal far more here than it really does: in our tests it strained a cubic one by 3.5%.", "The ground state's moments on neptunium are the spins alone, without the orbital moments that spin–orbit coupling brings. The real moments on neptunium, and their order, may be quite different, or they may vanish.", "r²SCAN puts the filled 5f levels of neptunium too high and the empty ones too low, so the real gap may be much wider than r²SCAN's, as it was by 1.5 to 2 eV in our tests of three dioxides.", "With spin–orbit coupling a gap in r²SCAN is usually too narrow, so it needn't be nearer the real one than the gap without.", "r²SCAN can choose the wrong magnetic order, or give one to a crystal that really has none."], "caution": "Some of these results are doubtful; see the notes after them.", "values": {"electron_mass_mₑ": 2.3, "electron_masses_by_direction_mₑ": {"at 10° from the normal to the ab plane": 1.2, "at 10° from a": 2.2, "along b": "over 50"}, "electron_density_of_states_mass_mₑ": 4.3, "effective_density_of_conduction_states_at_300_K_per_cm3": 2.2e+20, "distance_to_the_next_conduction_band_of_its_spin_eV": 0.12, "hole_mass_mₑ": 13, "hole_masses_by_direction_mₑ": {"at 2° from a": 8.0, "along b": 14, "at 2° from the normal to the ab plane": 32}, "hole_density_of_states_mass_mₑ": 9.6, "effective_density_of_valence_states_at_300_K_per_cm3": 7.5e+20, "distance_to_the_next_valence_band_of_its_spin_eV": 0.01}, "structure": {"cell": {"a": 7.387, "b": 11.384, "c": 5.173, "beta": 134.07}, "sites": [["Li", "2a", 0, 0, 0], ["Np", "2b", 0, 0.7118, 0.5], ["Mo", "2a", 0, 0.4575, 0], ["Mo", "2b", 0, 0.2018, 0.5], ["O", "4c", 0.1521, 0.5452, 0.9113], ["O", "4c", 0.1548, 0.1205, 0.4024], ["O", "4c", 0.2351, 0.3702, 0.3842], ["O", "4c", 0.237, 0.2862, 0.8891]], "relaxed_in": "r²SCAN", "starting_structure": "a calculated one from the Open Quantum Materials Database"}, "ground_state": {"method": "r²SCAN", "program": "dft", "energy_above_hull_meV_per_atom": 34, "magnetic_order": "antiferromagnetic"}, "notes_on_the_results": {"notes": ["Electrons: 1.18 mₑ at 10° from the normal to the ab plane, 2.17 at 10° from a and 120 along b, with a harmonic mean of 2.28. Their density-of-states mass, with all bands and valleys, is 4.28 mₑ. At the edge's own wavevector, the next band of its spin lies 0.21 eV higher. Among the states within 0.1 eV of the edge, that vertical distance falls to about 0.12 eV.", "The gap of these bands, 0.70 eV, is well under HSE06's, 1.62, so their edges may be other states than the real ones, or have other shapes.", "The magnetic cell is twice as large as the crystal's primitive cell. That folds the bands, so the next band can be the same one, brought from another wavevector.", "The remaining notes are on the crystal's structure and ground state.", "The crystal's relaxation began in space group I-4 with 12 atoms in the primitive cell, and didn't keep that symmetry."], "on_the_method": {"known_error": "We have no test on magnets or on bands as narrow as its holes', whose masses depend strongly on the functional, and whose real carriers often hop as small polarons."}}, "run_times": {"this_property": ["r²SCAN single point with band energies, 6 runs (24 atoms, 128 k-points, spin-polarised): from 1.9 min (bands at 1 k-point) to 5.7 min (bands at 320 k-points) on 16 vCPUs (Intel Xeon), summing to 21 min.", "BoltzTraP2, band interpolation and Boltzmann transport (24 atoms, 16 bands, 342 irreducible k-points): 8 s on 4 vCPUs (AMD EPYC).", "Together these used 5.6 vCPU-hours."]}}